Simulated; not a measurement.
{"formula": "HoMnO3", "space_group": "Pnma", "property": "magnetic ordering temperature, exchange couplings and magnons", "method": {"name": "r²SCAN+U (U = 1.7 eV on Mn) fit to collinear orders' energies, with a classical Monte Carlo", "program": "Our DFT code and UppASD 6.0.2", "known_error": "On oxides and fluorides with a U it was mostly too low, and came within a quarter of the measured ordering temperature for 7 of 9 in our first test but only 1 of 11 in a second, where it gave 0.1 to 2 times the measured one, and it was far too high for a ferromagnetic iodide."}, "notes": ["The couplings are from the energies of collinear orders, with the relaxed crystal held. 20 runs were made, in cells of up to 40 atoms. The k-meshes have 48 to 90 points.", "The Curie–Weiss temperature is much rougher than an ordering temperature, and can have the wrong sign where couplings compete.", "A coupling's neighbours are the number of such pairs that an atom of its first site has, on average.", "With the same couplings, quantum spins S would have mean-field and Curie–Weiss temperatures (S + 1)/S times as large as these classical ones.", "With a U the couplings and magnons may still be too strong. Classical spins order too low, which can hide that in the temperature.", "The remaining notes are on the crystal's structure and ground state.", "A real form can lie above another if it is made at high pressure or temperature. DFT can also misrank two forms, as r²SCAN puts rutile above anatase, and hcp Co above bcc.", "Ho is calculated as trivalent, with its 4f electrons held in the core, so their moment and levels are left out. Its PAW file is pslibrary's, regenerated with an added f projector that was set by agreement with VASP.", "In our tests on oxides, the gap in r²SCAN with a U missed measured ones by 0.5 eV on average, and was about as often too wide as too narrow.", "r²SCAN+U can choose the wrong magnetic order, or give one to a crystal that really has none."], "caution": "Some of these results are doubtful; see the notes after them.", "values": {"curie_temperature_without_4f_moments_K": 93, "mean_field_temperature_without_4f_moments_K": 148, "curie_weiss_temperature_without_4f_moments_K": 148, "model_keeps_the_order": true, "magnon_bandwidth_meV": 40, "spin_wave_stiffness_meV_Å2": 33, "exchange_stiffness_pJ_per_m": 0.96, "mean_spins_with_what_they_induce_μB": {"Mn": 4.0}, "chief_couplings": [{"pair": "Mn–Mn", "distance_Å": 3.68, "neighbours": 2, "J_meV": 2.3}, {"pair": "Mn–Mn", "distance_Å": 3.92, "neighbours": 4, "J_meV": 8.9}, {"pair": "Mn–Mn", "distance_Å": 5.37, "neighbours": 4, "J_meV": -0.46}]}, "structure": {"cell": {"a": 5.815, "b": 7.357, "c": 5.244}, "sites": [["Ho", "4c", 0.0848, 0.25, 0.4811], ["Mn", "4a", 0, 0, 0], ["O", "4c", 0.4588, 0.25, 0.6182], ["O", "8d", 0.1725, 0.5558, 0.7001]], "relaxed_in": "r²SCAN+U (U = 1.7 eV on Mn)", "starting_structure": "a calculated one from the Materials Project"}, "measured": ["The measured magnetic order of its Mn atoms is antiferromagnetic, in an E-type pattern, at low temperature (quoted by Chai et al., Physical Review B, 2012).", "The measured Néel temperature of its Mn atoms is about 42 K, from the dielectric constant, on a polycrystal (Feng et al., arXiv:1004.3643, 2010).", "A real order can be non-collinear, or repeat over a longer distance than any of the few arrangements that are calculated."], "ground_state": {"method": "r²SCAN+U", "program": "our DFT code", "energy_above_hull_meV_per_atom": 13, "magnetic_order_without_4f_moments": "ferromagnetic"}, "notes_on_the_results": {"notes": ["They are fitted to E = −Σ J e·e over pairs of unit vectors, so a positive J favours parallel spins. There are 7 couplings, out to 6.4 Å, which take in those of longer bonds. Of the couplings, 4 are too small to tell from none, and taken as none. The fit misses the energies by 1.2 meV per spin, where those energies span 42 meV per spin. So large a misfit could hide weak couplings that matter, so the results are rough. The 4f spins of Ho are left out, since those electrons are held in the core. So these results are for the other spins alone. In the real crystal the 4f spins couple to those, which can change the order, its temperature and its magnons, most where the other spins' own couplings are weak.", "All of one atom's couplings add up to: Mn +38.4 meV.", "In the model this order is stable against every small turn, so no spiral, canting or other order lies lower.", "The magnons are from linear spin-wave theory without anisotropy. Their stiffness is the geometric mean of three principal values that run from 9.0 to 72 meV Å².", "The remaining notes are on the crystal's structure and ground state.", "The crystal lies 13 meV per atom above another structure of this formula, a measured one (COD 4002323) in space group P6_3cm.", "The gap depends on the magnetic order: on the k-points of the final runs in r²SCAN+U, an order with opposed spins at +4.0 meV per Mn has a gap about 0.8 eV wider than the given order's."]}, "run_times": {"this_property": ["Our DFT code, r²SCAN+U single point, 19 runs (spin-polarised): from 13 s (20 atoms, 90 k-points) to 53 s (40 atoms, 54 k-points) on 16 vCPUs (AMD EPYC), summing to 10 min.", "Our DFT code, r²SCAN+U single point (20 atoms, 90 k-points, spin-polarised): 28 s on 4 vCPUs (AMD EPYC).", "UppASD, classical Heisenberg Monte Carlo temperature scan with the model's ground state and spin waves (4 spins and 20 couplings per cell, supercells of some thousands of spins): 21 s on 16 vCPUs (AMD EPYC).", "Together these used 2.8 vCPU-hours."]}}